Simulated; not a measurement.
{"formula": "CoGeTe", "space_group": "Pbca", "property": "surface energy and band edges", "of": {"face": "(1 0 0)", "termination": "Ge, with Te at 0.27 Å beneath it as cut"}, "method": {"name": "r²SCAN on a slab, with HSE06 for the band edges that are marked so", "program": "dft", "known_error": "In our tests on ten faces, ionisation energies were on average 0.4 eV off in HSE06 and 0.8 in r²SCAN, and up to 1.1 and 1.7 too low (MgO), and seven faces' affinities 0.3 and 0.4 eV off on average, and up to 0.9 and 1.2; the surface energy is untested."}, "notes": ["The slab has no spin, so any moment that Co would take up at the face is left out.", "The band edges are the crystal's own, and leave out the face's states in the gap.", "The cut breaks 5.8 Co–Ge (2.36 Å) and 5.8 Co–Te (2.57 Å) bonds per nm², for the two new faces together.", "The slab is bare and stoichiometric. A learned potential (PET-OMat) chose its cut and starting positions, from which r²SCAN relaxed it, with its middle held. A reconstruction may have been missed.", "The values leave out spin–orbit coupling."], "caution": "Some of these results are doubtful; see the notes after them.", "structure": {"cell": {"a": 6.168, "b": 6.208, "c": 11.128}, "sites": [["Co", "8c", 0, 0.1105, 0.1108], ["Ge", "8c", 0.1631, 0.2256, 0.9315], ["Te", "8c", 0.1184, 0.0093, 0.6755]], "relaxed_in": "r²SCAN", "starting_structure": "a calculated one from the Materials Project", "slab": {"atoms": 72, "thickness_A": 18.5, "surface_cell": {"a": 6.21, "b": 11.13, "gamma": 90.0}}}, "values": {"surface_energy_J_per_m2": 1.11, "ionisation_energy_eV": 5.05, "electron_affinity_eV": 4.81, "ionisation_energy_hse06_eV": 5.24, "electron_affinity_hse06_eV": 4.45, "gap_at_face_eV": 0.06, "filled_surface_states_above_valence_top_eV": 0.18, "tensile_surface_stress_averaged_over_directions_N_per_m": -0.4, "outer_atoms_move_out_from_slab_middle_A": {"Ge": -0.13}}, "ground_state": {"method": "r²SCAN", "program": "dft", "energy_above_hull_meV_per_atom": 18, "magnetic_order": "none"}, "notes_on_the_results": {"notes": ["Those differ slightly, which adds to the error of any difference between the runs, and can by itself fail a check.", "The band edges in HSE06 rest on its gap for the crystal, of 0.79 eV. If this gap lies between the filled and the empty d levels of Co, HSE06 may overstate it, since in pyrite it sets such levels over 1 eV farther apart than GW does (Zhang and Jiang, 2021, Front. Chem. 9, 747972).", "The remaining notes are on the crystal's structure and ground state.", "The ground state's band edges weren't searched for again with spin–orbit coupling, so its gap with that may be too wide.", "In r²SCAN, a gap as narrow as this crystal's is often half the real one, or less."]}, "run_times": {"this_property": ["The learned potential PET-OMat, first guess at the structure, which DFT may not use (24 atoms): 11 s on 4 vCPUs (AMD EPYC).", "The learned potential PET-OMat, screening and relaxations of candidate slabs, 4 runs: from 41 s (at most 128 atoms, 1 face) to 6.8 min (at most 128 atoms, 12 faces) on 16 vCPUs (AMD EPYC), summing to 13 min.", "r²SCAN relaxation in a fixed cell, 7 runs (cell with vacuum): from 29 s (24 atoms, 16 k-points, 6 steps) to 2.8 min (72 atoms, 24 k-points, 5 steps) on 16 vCPUs (AMD EPYC), summing to 8.6 min.", "r²SCAN single point, 3 runs (cell with vacuum): from 24 s (24 atoms, 9 k-points) to 57 s (48 atoms, 6 k-points) on 4 vCPUs (Intel Xeon), summing to 2.3 min.", "r²SCAN single point, 9 runs: from 12 s (24 atoms, 90 k-points) to 2.9 min (72 atoms, 45 k-points, cell with vacuum) on 16 vCPUs (AMD EPYC), summing to 8.1 min.", "r²SCAN single point with band energies, 2 runs (cell with vacuum): 81 s (48 atoms, 25 k-points, bands at 16 k-points) and 2.4 min (72 atoms, 15 k-points, bands at 14 k-points) on 16 vCPUs (AMD EPYC).", "r²SCAN single point with band energies, 2 runs (24 atoms, bands at 1 k-point): 21 s (54 k-points) and 26 s (75 k-points) on 4 vCPUs (Intel Xeon).", "HSE06 single point with band energies (24 atoms, 54 k-points, bands at 4 k-points): 54 s on 32 vCPUs (AMD EPYC).", "HSE06 single point (24 atoms, 54 k-points): 3.6 min on 32 vCPUs (AMD EPYC).", "HSE06 single point with band energies, 2 runs (24 atoms, 54 k-points): 93 s (bands at 9 k-points) and 1.7 min (bands at 10 k-points) on 32 vCPUs (AMD EPYC).", "HSE06 single point, 3 runs (cell with vacuum): from 63 s (24 atoms, 9 k-points) to 8.7 min (48 atoms, 8 k-points) on 16 vCPUs (AMD EPYC), summing to 14 min.", "Together these used 17 vCPU-hours.", "These runs were for 3 cuts of its faces together."]}}